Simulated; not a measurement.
{"formula": "Ag2SnSe2S", "space_group": "Cmc2_1", "property": "point defect", "of": {"defect": "S vacancy"}, "method": {"name": "HSE06 supercell at one k-point, with the atoms held where r²SCAN+rVV10 left them after a search in PBEsol, and corrected for its size", "program": "VASP 6.6.1, with our DFT code for the band gap and the permittivities, and pydefect 0.10.1 for the correction", "known_error": "Seven anion vacancies' levels were 0.5 eV from measured ones on average."}, "notes": ["Charges from +2 to −2 were calculated, in a supercell of 48 atoms whose images lie 10.0 Å apart. There, at one mean-value k-point, away from Γ, VASP relaxed twelve defect structures with PBEsol, and then, with r²SCAN+rVV10, the best at each charge that the defect held. A relaxation stops, often at its first step in the second functional, once it is predicted to gain under 4 meV more in the first or 8 meV in the second, and that gain is counted. One that runs out of steps may have up to 50 meV left. The size correction (after Kumagai and Oba) uses a static permittivity of 10.4 to 13.2 by axis, from our DFT code's perturbation theory with r²SCAN. That functional gives this crystal a direct gap of only 0.35 eV, so the permittivity is a rough one, from a coarse k-mesh that avoids the points of high symmetry.", "VASP then ran HSE06 on three of the defect's structures and on the perfect cell, with the atoms held. Those are the states that were stable in r²SCAN or might become so, and the hybrid hasn't tested any other charge. The valence-band top is the perfect cell's highest level, moved by r²SCAN's step from its k-point to the true top, and the gap of 0.8 eV is HSE06's by our DFT code. These values leave out spin–orbit coupling, which hardly changes the ground state's gap.", "The remaining notes are on the crystal's structure and ground state.", "r²SCAN+rVV10 puts Cu's and Ag's filled d levels too high, so such a compound's gap is typically 0.6 to 1.1 eV too narrow, and can close."], "caution": "Some of these results are doubtful; see the notes after them.", "values": {"host_band_gap_eV": 0.81, "stable_charges": [0, -1], "transition_levels": [{"charges": "0/-1", "above_valence_band_eV": 0.54, "below_conduction_band_eV": 0.27}]}, "structure": {"cell": {"a": 12.493, "b": 7.324, "c": 6.826}, "sites": [["Ag", "8b", 0.1465, 0.1598, 0], ["Sn", "4a", 0, 0.3315, 0.4779], ["Se", "8b", 0.1699, 0.178, 0.3801], ["S", "4a", 0, 0.3517, 0.8466]], "relaxed_in": "r²SCAN+rVV10", "starting_structure": "a calculated one from the Alexandria database"}, "ground_state": {"method": "r²SCAN+rVV10", "program": "our DFT code", "energy_above_hull_meV_per_atom": 39, "magnetic_order": "none"}, "notes_on_the_results": {"notes": ["As the Fermi level rises through the gap, the defect's charge goes from 0 to −1. (0/−1) lies 0.54 eV above the valence-band top and 0.27 eV below the conduction-band bottom. No positive state was found to be stable in the gap.", "Counting from the valence-band top, the study from r²SCAN+rVV10's energies, in the same gap, has (0/−1) at 0.36 eV. Not all of that study's levels are settled.", "At a charge of 0, its 2 nearest Sn (at first 2.49 to 2.52 Å away) move about 0.45 Å inwards, and its 2 nearest Ag (at first 2.53 Å away) move about 0.75 Å outwards. At a charge of −1, with one unpaired electron and 52% of the atoms' spin on two Sn and two Se, its 2 nearest Sn (at first 2.49 to 2.52 Å away) move by 0.3 to 0.5 Å inwards, and its 2 nearest Ag (at first 2.53 Å away) move by 0.5 to 0.8 Å inwards."]}, "run_times": {"this_property": ["Our DFT code, r²SCAN single point, 2 runs (12 atoms): 26 s (36 k-points) and 39 s (120 k-points) on 4 vCPUs (Intel Xeon).", "Our DFT code, r²SCAN single point with band energies (12 atoms, 72 k-points, bands at 84 k-points): 13 s on 16 vCPUs (AMD EPYC).", "Our DFT code, r²SCAN single point with band energies, 2 runs (12 atoms): 22 s (64 k-points, bands at 4 k-points) and 36 s (72 k-points, bands at 8 k-points) on 4 vCPUs.", "Our DFT code, HSE06 single point with band energies, 2 runs (12 atoms, 60 k-points): 3.0 min (bands at 1 k-point) and 5.2 min (bands at 5 k-points) on 16 vCPUs (AMD EPYC).", "Our DFT code, HSE06 single point (12 atoms, 60 k-points): 1.9 min on 16 vCPUs (AMD EPYC).", "Our DFT code, r²SCAN DFPT permittivity and Born charges with their ground state (12 atoms, 36 k-points): 4.1 min on 16 vCPUs (AMD EPYC).", "Our DFT code, r²SCAN DFPT Γ-point phonons with their ground state (12 atoms, 36 k-points): 16 min on 16 vCPUs (AMD EPYC).", "pydefect, finite-size charge corrections, 13 runs: 2 to 3 s each on 4 vCPUs, summing to 30 s.", "Its runs, timed or not, include those on the perfect crystal, and the semilocal search for the defect's structures."]}}